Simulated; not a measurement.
{"formula": "V5Ge3", "space_group": "I4/mcm", "property": "dilute substitutional solute", "of": {"solute": "Ga"}, "method": {"name": "r²SCAN supercell, relaxed in a fixed cell and corrected for its strain", "program": "dft", "known_error": "In pure non-magnetic metals, plain r²SCAN missed 22 measured heats of solution by 0.13 eV on average and up to 0.5, 32 changes of volume by 0.6 Å³ and up to 3.8, with transition metals' the worst, and 18 bindings with a vacancy by 0.07 eV and up to 0.2, and all three heats at saturation were 0.3 to 0.7 eV too high; no compound was checked; no magnet was checked in this functional."}, "notes": ["One atom of Ga took the place of one of Ge or V in an antiferromagnetic supercell of 48 atoms that repeats every 9.6 Å, and the atoms were relaxed in the fixed cell. Each of four unlike sites was calculated.", "An element's sites are numbered in the order in which the structure lists them.", "The remaining notes are on the crystal's structure and ground state.", "r²SCAN can give a metal moments that are too large, or that the real one lacks, and can choose the wrong order."], "caution": "The crystal's structure or ground state is in some doubt; see the notes after the results.", "values": {"replaces": "Ge", "site": ["Ge", "4a", 0, 0, 0.25], "heat_of_solution_from_its_element_eV": -0.58, "chemical_potential_of_the_replaced_atom_for_that_heat_from_its_element_eV": -0.61, "heat_of_solution_at_saturation_eV": -0.14, "change_of_volume_Å3_per_solute_atom": 0.5}, "structure": {"cell": {"a": 9.584, "c": 4.824}, "sites": [["V", "4b", 0, 0.5, 0.25], ["V", "16k", 0.0763, 0.228, 0], ["Ge", "4a", 0, 0, 0.25], ["Ge", "8h", 0.165, 0.665, 0]], "relaxed_in": "r²SCAN", "starting_structure": "a calculated one from the Materials Project"}, "ground_state": {"method": "r²SCAN", "program": "dft", "energy_above_hull_meV_per_atom": 0, "magnetic_order": "antiferromagnetic"}, "notes_on_the_results": {"notes": ["Its heat of solution on Ge1 is −0.58 eV, counted from α-Ga (space group Cmce), so dissolving it gives off heat. That is for the growth of the host that favours the solute most, with a chemical potential, counted from the element at 0 K, of −0.61 eV for Ge, in equilibrium with solid V₃Ge from the Materials Project. The heat would be −0.16 eV on Ge2, 0.72 eV on V1 and 1.07 eV on V2, in the growth that favours each. So those differences needn't be site preferences. The Ga prefers the site of Ge1 to that of V1 by 1.67 eV where the host is grown poorest in Ge, and the site of Ge1 to that of V1 by 0.69 eV where it is poorest in V. At saturation the heat on Ge1 is −0.14 eV, with chemical potentials, counted from the elements at 0 K, of −0.26 eV for Ga and −0.42 eV for Ge, in equilibrium with solid V₅GaGe₂ (structure by analogy). That heat depends on how stable solid V₅GaGe₂ really is, for which only a predicted structure was used. With little or no cost even then, it may dissolve far beyond the dilute limit, or form a compound that isn't listed.", "With the Ga on Ge1, relaxing moves the nearest atoms: 2 Ge by 0.03 Å inwards; 8 V by 0.02 Å outwards. The Ga stays on the site, and as nearest neighbours has 2 Ge at 2.39 Å and 8 V at 2.62 Å. By the cell's stress and the host's bulk modulus, each atom of Ga would swell the crystal by 0.5 Å³, or 4% of a mean atom's volume. The Ga has next to no moment.", "On Ge2 the Ga would change the volume by +0.9 Å³, and has 10 V at 2.54 to 2.76 Å. On V2 it would change the volume by +5.3 Å³, and has 6 Ge at 2.49 to 2.85 Å and 5 V at 2.59 to 2.81 Å.", "With the Ga on V1, a check fails. It changes the moments of atoms over 5.4 Å away by up to 0.6 μB, so the supercell has left the crystal's magnetic state. That bears only on a much dearer site's figure.", "No site between the atoms was calculated. Each cell was relaxed again after the Ga had been pushed 0.3 Å off its place, so that no symmetry could hold it. That gained no more than 0.02 eV. A lower form may still have been missed. Zero-point motion and the entropy of vibrations are left out.", "The remaining notes are on the crystal's structure and ground state.", "Learned potentials relaxed some other structures of this formula and put them higher, and DFT didn't calculate them, so one may still be lower."]}, "run_times": {"this_property": ["Choice of a supercell: 2 s on 16 vCPUs (AMD EPYC).", "r²SCAN single point (16 atoms, 648 k-points, spin-polarised): 28 s on 16 vCPUs (AMD EPYC).", "r²SCAN single point, 6 runs (spin-polarised): from 29 s (16 atoms, 648 k-points) to 5.7 min (48 atoms, 6×6×6 k-mesh) on 16 vCPUs (AMD EPYC), summing to 18 min.", "r²SCAN relaxation in a fixed cell, 12 runs (48 atoms, 3×3×3 k-mesh, spin-polarised): from 42 s (4 steps) to 3.0 min (8 steps) on 16 vCPUs (AMD EPYC), summing to 21 min.", "Together these used 11 vCPU-hours.", "Its runs, timed or not, include those on the perfect crystal, but not any shared ones behind its elements' energies and its competing phases."]}}